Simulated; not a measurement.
{"material": "amorphous Si₆₁B₃₉ oxide", "family": "silicate glasses and oxynitrides", "design": {"base": "B", "second": "Si", "second_percent": 61, "third": null, "third_percent": 0, "fourth": null, "fourth_percent": 0, "nitrogen": 0}, "nominal_atomic_percent": {"B": 13.9, "O": 64.35, "Si": 21.75}, "method": "One cell of this glass, which learned potentials quenched from the melt and DFT then relaxed. One cell's values scatter about the glass's. Springs kept the hot anions from pairing. So fast a quench leaves more disorder than a real glass has, and the composition may really crystallise or unmix. VASP then calculated the cells in r²SCAN+rVV10 at one k-point, without spin. A cell counts as relaxed if no force is over 0.15 eV/Å. A learned potential proposes how the ions follow a strain or a field, and directions in which it slides are pinned. That can leave one cell's modulus a fifth too high. The moduli are Voigt's averages, an upper bound. Neighbours are counted within 1.32 times the cation's usual distance to its three nearest anions, and their means are over the cations. The mean bond length averages each kind of bond's median. The formation energy is from the elements' crystals and molecules, whose runs had their own cutoff and k-meshes, with no correction. The electrons' responses are plain r²SCAN's. The spectrum is of independent electrons on a finer mesh, with the empty bands raised by HSE06's shift. Tauc's line is fitted where α is 30,000 to 200,000 per cm, and no gap is given where it ends well below the cells' lowest transitions. The index is at 633 nm, from ε∞ in a finite field, with that spectrum's dispersion.", "check_against_measurements": {"summary": "Against measurements on dense films and bulk glasses of oxides and oxynitrides, this method's mean error, and its root-mean-square error in a change, were: density 1% low and 5% (45 cases); Young's modulus 18% low and 21% (29 cases); index 1% high and 3% (34 cases); dielectric constant κ 3% low and 37% (76 cases); Tauc gap 13% low and 23% (31 cases, and 1 with no value). Over amorphous materials of all sorts, they were 1% high and 2% for 50 bond lengths, and 1% high and 13% for 53 coordination numbers. No formation energy or thermal conductivity was compared.", "properties": {"density": {"bar": "met", "least_change_taken_as_resolved": "12%"}, "Young's modulus": {"bar": "missed, with an error in a change of 21% (23% among films), against a bar of 11% and 64% for predicting no change", "least_change_taken_as_resolved": "26%"}, "refractive index": {"bar": "missed, with an error in a change of 4.1% among films, against a bar of 3.5% and 19% for predicting no change", "least_change_taken_as_resolved": "7%"}, "dielectric constant κ": {"bar": "missed, with an error in a change of 37% (45% among films), against a bar of 15% and 90% for predicting no change", "least_change_taken_as_resolved": "57%"}, "Tauc gap": {"bar": "missed, with an error in a change of 23%, against a bar of 9% and 39% for predicting no change", "least_change_taken_as_resolved": "26%"}, "mean bond length": {"bar": "missed, with an error in a change of 2.7% among films, against a bar of 2% and 22% for predicting no change", "least_change_taken_as_resolved": "4%"}, "mean coordination number": {"bar": "missed, with an error in a change of 13% (15% among films), against a bar of 10% and 69% for predicting no change", "least_change_taken_as_resolved": "17%"}}}, "atoms_in_the_cell": {"B": 14, "O": 65, "Si": 22}, "density_g_per_cm3": 2.009, "youngs_modulus_gpa": 39.271, "mean_coordination": 3.611, "mean_bond_length_angstrom": 1.539, "formation_energy_ev_per_atom": -2.809, "bulk_modulus_gpa": 27.923, "shear_modulus_gpa": 15.515, "failures": [], "structure_from_the_learned_potential": {"cubic_cell_side_angstrom": 11.458, "positions_angstrom": {"B": [[4.352, 11.345, 1.758], [9.891, 10.733, 2.941], [7.67, 8.631, 9.065], [9.353, 6.583, 5.972], [3.054, 8.493, 1.412], [3.902, 1.012, 3.932], [10.789, 8.395, 6.903], [0.631, 5.444, 3.454], [8.013, 2.584, 8.289], [2.986, 7.201, 9.163], [5.811, 5.953, 2.545], [5.543, 6.304, 7.057], [10.224, 6.17, 2.024], [4.282, 2.832, 2.321]], "O": [[3.782, 0.01, 3.0], [9.228, 9.539, 2.939], [9.701, 5.275, 5.806], [10.761, 0.361, 6.508], [6.292, 5.868, 5.989], [3.274, 1.347, 8.742], [6.86, 3.292, 8.135], [5.329, 3.271, 1.534], [3.472, 0.772, 5.21], [11.072, 2.451, 1.505], [10.626, 3.575, 10.654], [6.138, 4.304, 10.543], [2.338, 10.932, 7.39], [1.137, 4.482, 0.74], [8.013, 7.582, 9.922], [6.457, 8.83, 8.496], [8.759, 9.516, 9.073], [10.54, 11.167, 4.039], [4.42, 8.589, 1.52], [7.056, 8.634, 1.708], [4.342, 3.62, 8.851], [10.761, 7.92, 10.278], [0.879, 5.154, 6.491], [9.893, 0.064, 1.836], [0.92, 0.195, 0.934], [5.631, 10.873, 1.632], [0.26, 8.509, 7.897], [10.694, 9.274, 5.882], [3.311, 7.521, 4.58], [2.236, 9.38, 0.788], [10.909, 1.937, 8.571], [11.338, 6.393, 2.797], [10.899, 2.932, 6.131], [8.676, 2.045, 7.205], [8.532, 2.442, 9.551], [1.812, 3.67, 8.403], [2.009, 10.93, 10.088], [5.915, 8.186, 4.767], [8.393, 7.196, 5.226], [4.211, 7.708, 9.493], [3.598, 0.116, 0.637], [6.852, 6.155, 3.385], [2.543, 2.78, 10.739], [4.671, 7.358, 6.863], [0.301, 5.926, 8.891], [4.33, 10.334, 8.973], [9.169, 9.229, 0.316], [1.364, 10.638, 5.101], [6.088, 5.743, 1.228], [9.259, 7.118, 1.871], [5.725, 5.697, 8.26], [10.302, 0.98, 10.934], [3.755, 4.885, 0.203], [2.789, 6.128, 8.304], [1.903, 7.809, 9.745], [10.089, 4.983, 1.349], [10.001, 7.283, 6.948], [2.49, 7.437, 2.041], [1.979, 5.497, 3.589], [11.458, 4.423, 4.103], [2.989, 3.002, 1.892], [5.804, 9.326, 10.906], [4.48, 2.196, 3.526], [4.515, 5.854, 2.997], [3.907, 9.704, 5.746]], "Si": [[2.984, 2.854, 9.177], [11.103, 4.447, 5.675], [10.095, 2.225, 9.932], [2.583, 3.802, 0.534], [4.45, 8.218, 5.488], [2.785, 10.872, 5.838], [0.407, 7.52, 9.188], [11.08, 3.878, 0.718], [5.339, 4.537, 0.464], [6.869, 6.86, 4.832], [5.815, 4.234, 8.948], [10.295, 1.786, 7.081], [9.299, 8.559, 10.329], [2.163, 10.903, 0.243], [5.773, 9.355, 1.053], [3.106, 6.596, 3.277], [11.232, 10.726, 5.418], [5.143, 9.028, 9.455], [1.46, 5.196, 8.009], [8.679, 8.613, 1.735], [10.932, 0.92, 0.966], [2.989, 11.229, 8.829]]}}, "structure_relaxed_by_dft": {"cubic_cell_side_angstrom": 11.435, "positions_angstrom": {"B": [[4.335, 11.338, 1.743], [9.85, 10.723, 2.948], [7.657, 8.612, 9.035], [9.339, 6.57, 5.972], [3.032, 8.478, 1.411], [3.903, 1.036, 3.929], [10.786, 8.368, 6.904], [0.638, 5.424, 3.45], [7.992, 2.571, 8.26], [2.993, 7.165, 9.158], [5.813, 5.95, 2.525], [5.522, 6.293, 7.041], [10.203, 6.166, 2.027], [4.291, 2.854, 2.322]], "O": [[3.776, 0.043, 2.988], [9.189, 9.529, 2.946], [9.689, 5.264, 5.79], [10.761, 0.34, 6.508], [6.277, 5.864, 5.973], [3.257, 1.326, 8.73], [6.838, 3.277, 8.095], [5.337, 3.293, 1.528], [3.469, 0.79, 5.207], [11.051, 2.459, 1.5], [10.624, 3.574, 10.621], [6.142, 4.294, 10.506], [2.324, 10.891, 7.363], [1.138, 4.496, 0.738], [7.992, 7.556, 9.901], [6.445, 8.82, 8.47], [8.762, 9.49, 9.051], [10.515, 11.147, 4.041], [4.396, 8.598, 1.541], [7.024, 8.615, 1.73], [4.329, 3.596, 8.839], [10.738, 7.888, 10.283], [0.875, 5.147, 6.472], [9.846, 0.085, 1.846], [0.897, 0.194, 0.936], [5.619, 10.871, 1.612], [0.274, 8.482, 7.908], [10.713, 9.235, 5.871], [3.301, 7.518, 4.554], [2.215, 9.363, 0.785], [10.893, 1.928, 8.557], [11.314, 6.379, 2.81], [10.88, 2.915, 6.124], [8.661, 2.012, 7.187], [8.513, 2.452, 9.527], [1.8, 3.648, 8.382], [1.973, 10.896, 10.06], [5.906, 8.17, 4.742], [8.379, 7.19, 5.229], [4.219, 7.67, 9.484], [3.572, 0.123, 0.624], [6.854, 6.138, 3.373], [2.528, 2.771, 10.724], [4.653, 7.353, 6.844], [0.301, 5.896, 8.889], [4.302, 10.292, 8.962], [9.126, 9.215, 0.321], [1.377, 10.615, 5.059], [6.08, 5.767, 1.201], [9.236, 7.112, 1.883], [5.699, 5.684, 8.243], [10.262, 0.983, 10.916], [3.757, 4.887, 0.176], [2.787, 6.106, 8.282], [1.912, 7.759, 9.764], [10.07, 4.985, 1.34], [9.982, 7.267, 6.957], [2.482, 7.401, 2.02], [1.988, 5.466, 3.579], [0.004, 4.397, 4.09], [2.997, 3.023, 1.889], [5.795, 9.292, 10.891], [4.487, 2.217, 3.523], [4.517, 5.839, 2.983], [3.917, 9.702, 5.713]], "Si": [[2.969, 2.833, 9.16], [11.083, 4.426, 5.66], [10.072, 2.227, 9.912], [2.582, 3.81, 0.527], [4.442, 8.209, 5.465], [2.787, 10.86, 5.814], [0.414, 7.49, 9.199], [11.061, 3.883, 0.71], [5.345, 4.546, 0.445], [6.864, 6.846, 4.817], [5.8, 4.215, 8.915], [10.279, 1.764, 7.067], [9.276, 8.532, 10.318], [2.136, 10.883, 0.237], [5.754, 9.342, 1.062], [3.105, 6.572, 3.263], [11.225, 10.694, 5.404], [5.136, 8.998, 9.441], [1.457, 5.174, 7.99], [8.645, 8.598, 1.744], [10.89, 0.927, 0.971], [2.962, 11.188, 8.808]]}}, "run_times": ["melt and quench on the learned potential PET-MAD-S 1.6 (with VASP's single points, to correct its pressure), 6 runs (101 atoms): 6,829 to 8,253 s each on 4 vCPUs (AMD EPYC).", "r²SCAN+rVV10 relaxation in VASP, 6 runs (101 atoms): 195 to 372 s each on 16 vCPUs (AMD EPYC, Intel Xeon).", "r²SCAN response to a field in VASP, 4 runs (101 atoms): 624 to 1,955 s each on 16 vCPUs (AMD EPYC, Intel Xeon).", "r²SCAN response to a field in VASP (again, by damped steps, as the Born charges had missed their sum rule), 3 runs (101 atoms): 1,307 to 2,708 s each on 16 vCPUs (AMD EPYC).", "r²SCAN+rVV10 force constants in VASP, 4 runs (101 atoms): 436 to 773 s each on 16 vCPUs (AMD EPYC, Intel Xeon).", "r²SCAN+rVV10 elastic constants in VASP, 6 runs (101 atoms): 691 to 1,193 s each on 16 vCPUs (AMD EPYC).", "HSE06 levels in VASP, 4 runs (101 atoms): 136 to 221 s each on 16 vCPUs (AMD EPYC).", "r²SCAN optical spectrum in VASP, 4 runs (101 atoms): 351 to 750 s each on 16 vCPUs (AMD EPYC, Intel Xeon)."]}